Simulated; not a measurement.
{"formula": "TiNb5Co6", "space_group": "Immm", "property": "plasma frequency and Fermi velocity", "method": {"name": "r²SCAN", "program": "The DFT code and BoltzTraP2 26.3.1", "known_error": "In our tests on 28 metals, its plasma frequencies missed the measured ones by 13% in the median and were mostly too high, most of all in the magnets Fe and FeSn, at 1.7 and 2.6 times the measured."}, "notes": ["BoltzTraP2 interpolated the bands from 1331 irreducible k-points. The sums over the Fermi surface are at 300 K, without spin–orbit coupling. The plasma frequency is Drude's, unscreened. All electrons are taken to have one mean free path λ, which isn't calculated. Correlations that make electrons heavier are left out.", "These are the figures of the magnetic order that is given, and can change much with that order.", "The remaining notes are on the crystal's structure and ground state.", "r²SCAN puts the magnetic metals Cr, Fe and Co too low in energy beside many of their compounds, so one that has been made can seem unstable, most of all where that element is among its competing phases.", "r²SCAN can give a metal moments that are too large, or that the real one lacks, and can choose the wrong order."], "structure": {"cell": {"a": 4.339, "b": 6.136, "c": 13.005}, "sites": [["Ti", "2a", 0, 0, 0], ["Nb", "2d", 0.5, 0, 0.5], ["Nb", "4i", 0, 0, 0.3341], ["Nb", "4j", 0.5, 0, 0.1678], ["Co", "4h", 0, 0.2574, 0.5], ["Co", "8l", 0, 0.2464, 0.1647]], "relaxed_in": "r²SCAN", "starting_structure": "a calculated one from the Alexandria database"}, "values": {"plasma_frequency_eV": 3.84, "rms_fermi_velocity_1e5_m_per_s": 4.14, "resistivity_times_mean_free_path_1e-16_ohm_m2": 15.9, "lowest_plasma_frequency_eV": 3.67, "highest_plasma_frequency_eV": 3.94, "resistivity_times_mean_free_path_along_best_axis_1e-16_ohm_m2": 15.3, "resistivity_times_mean_free_path_along_worst_axis_1e-16_ohm_m2": 17.1, "spin_polarisation_of_current_percent": -8}, "ground_state": {"method": "r²SCAN", "program": "dft", "energy_above_hull_meV_per_atom": 4, "magnetic_order": "ferromagnetic"}, "notes_on_the_results": {"notes": ["The plasma frequency is 3.94 eV along a, 3.90 along b and 3.67 along c, with a root mean square of 3.84.", "The resistivity times λ is 15.3 × 10⁻¹⁶ Ω m² along a, 15.6 along b and 17.1 along c, with a harmonic mean of 15.9.", "The mean plasma frequency is 2.60 eV for the majority spin and 2.82 eV for the minority spin, which add in squares. In these sums the two spins have 0.35 and 0.13 states per eV and atom, with root-mean-square velocities of 3.27 and 5.92 × 10⁵ m/s. With one relaxation time, the current's spin polarisation is 8%, in favour of the minority spin."]}, "run_times": {"this_property": ["r²SCAN single point with band energies, 11 runs (12 atoms, 540 k-points, spin-polarised): from 15 s (bands at 77 k-points) to 79 s (bands at 320 k-points) on 16 vCPUs, summing to 7.6 min.", "BoltzTraP2, band interpolation and Boltzmann transport, 4 runs (12 atoms, 18 bands): from 8 s (77 irreducible k-points) to 21 s (1,331 irreducible k-points) on 4 vCPUs (AMD EPYC), summing to 49 s.", "Together these used 2.1 vCPU-hours."]}}